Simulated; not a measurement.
{"formula": "Cs2RbUCl6", "space_group": "Pmmn", "property": "Bader charges", "method": {"name": "r²SCAN+U (U = 1 eV on uranium), with Bader's analysis of the density", "program": "our DFT code", "known_error": "In our tests on over 100 crystals, our DFT code's and VASP's mean charges of an element differed by 0.01 e in the median, and by about 0.3 e at most, in perchlorates, where our DFT code's match a calculation with all the electrons."}, "notes": ["A Bader charge is not an oxidation state: in a salt it's usually smaller, and in an alloy it also counts how the atoms share the space.", "Our own script averages the atoms' charges, and gives any maximum of the density on a bond between two like atoms of a non-metal or metalloid to those atoms.", "The values leave out spin–orbit coupling.", "The remaining notes are on the crystal's structure and ground state.", "The ground state's moments on uranium are the spins alone, without the orbital moments that spin–orbit coupling brings. The real moments on uranium, and their order, may be quite different, or they may vanish.", "In our tests on UO₂, CeO₂ and CeF₃, the gap in r²SCAN+U was about 1 to 3 eV too narrow (against the measured gaps in Chen and Kaltsoyannis, J. Phys. Chem. C 126, 11426, 2022; Lukens et al., Chemical Science, 2023; and Itoh et al., Journal of Luminescence, 2009).", "With spin–orbit coupling a gap in r²SCAN+U is usually too narrow, so it needn't be nearer the real one than the gap without.", "r²SCAN+U can choose the wrong magnetic order, or give one to a crystal that really has none."], "caution": "The crystal's structure or ground state is in some doubt; see the notes after the results.", "structure": {"origin_choice": 2, "cell": {"a": 7.889, "b": 11.644, "c": 8.949}, "sites": [["Cs", "4e", 0.25, 0.0368, 0.1834], ["Rb", "2a", 0.25, 0.25, 0.6987], ["U", "2b", 0.25, 0.75, 0.7931], ["Cl", "4e", 0.25, 0.513, 0.7989], ["Cl", "4f", 0.0146, 0.25, 0.4062], ["Cl", "4f", 0.5099, 0.25, 0.9797]], "relaxed_in": "r²SCAN+U (U = 1 eV on uranium)", "starting_structure": "a calculated one from the Alexandria database"}, "values": {"mean_charges_e": {"Cs": 0.9, "Rb": 0.87, "U": 2.12, "Cl": -0.8}, "mean_basin_volumes_Å3": {"Cs": 40.8, "Rb": 27.8, "U": 21.5, "Cl": 36.8}}, "ground_state": {"method": "r²SCAN+U", "program": "our DFT code", "energy_above_hull_meV_per_atom": 29, "magnetic_order": "ferromagnetic", "kind_of_order_is_decided_in_this_method": false}, "notes_on_the_results": {"notes": ["The basins leave out 14% of the cell, where the density is under 0.001 electrons per bohr³.", "The remaining notes are on the crystal's structure and ground state.", "The magnetic order is undecided, since the lowest states are too close to rank with confidence. The spins lie 7.9 Å or more apart and hardly couple, so they would be paramagnetic at all but the lowest temperatures."]}, "run_times": {"this_property": ["Our DFT code, r²SCAN+U single point with Bader charges (20 atoms, 72 k-points, spin-polarised): 53 s on 16 vCPUs (Intel Xeon)."]}}